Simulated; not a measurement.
{"series": "Exchange of X in RuX3 with NH3, in the gas", "what_changes": "the ligand X", "about": "These values are gathered from the members' own records, and the series may have further members that aren't given here. A pair of members is compared in the methods that have both. The methods disagree on it if two put it in opposite orders, each by more than any stated margin, and it's otherwise too close to tell if one is within that margin. Signs are counted likewise. A percentage is null where the mean size is within the margin. Agreement between methods doesn't show that they're right.", "quantities": [{"quantity": "the reaction's enthalpy at 298 K, in kJ/mol", "methods_and_checks": ["Single points, in Gaussian bases, on PBE0-D3(BJ) structures, with shared vibrational and spin–orbit terms. CCSD(T) is in a triple-zeta basis, with MP2's correction to quadruple zeta. A member may never have been made. The check that follows covers only the members that are marked as within it. On 30 measured exchange enthalpies (nearly all the mean, per ligand, of replacing all of a centre's halides, methyls or hydrides with HF or water), ωB97M-V is off by a mean of 5 kJ/mol (11%), and passes the marks that were set beforehand."], "members": [{"member": "RuF3 (X = F)", "note": "In ωB97M-V the quartet of RuF2(NH2) is only 10 kJ/mol higher, which is too little to be sure of its spin. The DFT code warned of RuF2(NH2) in CCSD(T) (reference not lowest), so that method's value is less sure.", "ωB97M-V": -14.8, "PBE0-D3(BJ)": -15.5, "r²SCAN-D4": -11.1, "ωB97M(2)": -27.5, "CCSD(T)": -33.8}, {"member": "RuCl3 (X = Cl)", "note": "In ωB97M-V the quartet of RuCl2(NH2) is only 17 kJ/mol higher, which is too little to be sure of its spin. The DFT code warned of RuCl3 in CCSD(T) (reference not lowest), so that method's value is less sure.", "ωB97M-V": 25.6, "PBE0-D3(BJ)": 35.9, "r²SCAN-D4": 47.5, "ωB97M(2)": 20.8, "CCSD(T)": 28.0}, {"member": "RuBr3 (X = Br)", "note": "In ωB97M-V the quartet of RuBr2(NH2) is only 18 kJ/mol higher, which is too little to be sure of its spin. The DFT code warned of RuBr3 in CCSD(T) (reference not lowest), so that method's value is less sure.", "ωB97M-V": 46.6, "PBE0-D3(BJ)": 60.0, "r²SCAN-D4": 70.3, "ωB97M(2)": 47.6, "CCSD(T)": 53.6}, {"member": "RuI3 (X = I)", "note": "The DFT code warned of RuI3 in CCSD(T) (reference not lowest), so that method's value is less sure.", "ωB97M-V": 67.6, "PBE0-D3(BJ)": 85.1, "r²SCAN-D4": 94.0, "ωB97M(2)": 76.0, "CCSD(T)": 81.2}, {"member": "Ru(acac)3 (X = acac, acetylacetonato)", "ωB97M-V": 134.1, "PBE0-D3(BJ)": 121.2, "r²SCAN-D4": 137.0, "ωB97M(2)": 141.2}], "agreement": {"margin": 4.0, "all methods": {"on_each_member's_sign": {"agree": 5, "disagree": 0}, "on_each_pair's_order": {"agree": 10, "disagree": 0}}, "PBE0-D3(BJ) against ωB97M-V": {"on_each_member's_sign": {"agree": 5, "disagree": 0}, "on_each_pair's_order": {"agree": 10, "disagree": 0}, "mean_difference": 5.52, "mean_absolute_difference_as_percent_of_the_mean_size": 19.0, "mean_absolute_difference_in_changes_between_members_as_percent_of_their_mean_size": 22.0}, "r²SCAN-D4 against ωB97M-V": {"on_each_member's_sign": {"agree": 5, "disagree": 0}, "on_each_pair's_order": {"agree": 10, "disagree": 0}, "mean_difference": 15.7, "mean_absolute_difference_as_percent_of_the_mean_size": 27.2, "mean_absolute_difference_in_changes_between_members_as_percent_of_their_mean_size": 19.7}, "ωB97M(2) against ωB97M-V": {"on_each_member's_sign": {"agree": 5, "disagree": 0}, "on_each_pair's_order": {"agree": 10, "disagree": 0}, "mean_difference": -0.2, "mean_absolute_difference_as_percent_of_the_mean_size": 11.8, "mean_absolute_difference_in_changes_between_members_as_percent_of_their_mean_size": 15.9}, "CCSD(T) against ωB97M-V": {"on_each_member's_sign": {"agree": 4, "disagree": 0}, "on_each_pair's_order": {"agree": 6, "disagree": 0}, "mean_difference": 1.0, "mean_absolute_difference_as_percent_of_the_mean_size": 27.2, "mean_absolute_difference_in_changes_between_members_as_percent_of_their_mean_size": 38.2}}}, {"quantity": "the saddle point's enthalpy over the separate reactants at 298 K, in kJ/mol", "methods_and_checks": ["Single points, in Gaussian bases, on PBE0-D3(BJ) structures, with shared vibrational and spin–orbit terms. CCSD(T) is in a triple-zeta basis, with MP2's correction to quadruple zeta. A member may never have been made. The check that follows covers only the members that are marked as within it. A check on 9 measured activation energies (of β-hydride elimination from alkyls of B, Al and Ga, and of the decay of SiH4, Si2H6 and GeH4) missed its marks, as only 5 gave a saddle in PBE0. With ωB97M-V added for such saddles, 9 of the same cases give one, and ωB97M-V is off by a mean of 10 kJ/mol (6.3%), and most on Si2H6, whose saddle lies under its products. Its changes between like molecules are 83% off, and too few are clear for a verdict. Any complex of the two reactants isn't calculated here. Where a Lewis acid meets a base such as NH3 or H2O, the barrier from their complex can be higher by 100 kJ/mol or more."], "members": [{"member": "RuF3 (X = F)", "note": "The saddle lies below the separate reactants, which first bind to each other. The saddle is a quartet, and leads to products of that spin or to their complex. Reaching the doublet product needs a change of spin, and a saddle in that spin may lie lower. In enthalpy the saddle lies below the separate products, so parting those takes more than this barrier. In ωB97M-V the quartet of RuF2(NH2) is only 10 kJ/mol higher, which is too little to be sure of its spin. Its own record has more doubts.", "ωB97M-V": -45.5, "PBE0-D3(BJ)": -52.6, "r²SCAN-D4": -53.6, "ωB97M(2)": -43.6, "CCSD(T)": -51.5}, {"member": "RuBr3 (X = Br)", "note": "The saddle is a quartet, and leads to products of that spin or to their complex. Reaching the doublet product needs a change of spin, and a saddle in that spin may lie lower. In ωB97M-V the quartet of RuBr2(NH2) is only 18 kJ/mol higher, which is too little to be sure of its spin. The DFT code warned of RuBr3 in CCSD(T) (reference not lowest), so that method's value is less sure.", "ωB97M-V": 49.6, "PBE0-D3(BJ)": 53.4, "r²SCAN-D4": 59.9, "ωB97M(2)": 56.3, "CCSD(T)": 54.0}, {"member": "RuI3 (X = I)", "note": "The saddle is a quartet, and leads to products of that spin or to their complex. Reaching the doublet product needs a change of spin, and a saddle in that spin may lie lower. The DFT code warned of RuI3 in CCSD(T) (reference not lowest), so that method's value is less sure.", "ωB97M-V": 75.3, "PBE0-D3(BJ)": 76.5, "r²SCAN-D4": 79.7, "ωB97M(2)": 83.2, "CCSD(T)": 79.9}, {"member": "Ru(acac)3 (X = acac, acetylacetonato)", "note": "In enthalpy the saddle lies below the separate products, so parting those takes more than this barrier. ", "ωB97M-V": 105.0, "PBE0-D3(BJ)": 102.5, "r²SCAN-D4": 109.0, "ωB97M(2)": 111.2}], "agreement": {"margin": 4.0, "all methods": {"on_each_member's_sign": {"agree": 4, "disagree": 0}, "on_each_pair's_order": {"agree": 6, "disagree": 0}}, "PBE0-D3(BJ) against ωB97M-V": {"on_each_member's_sign": {"agree": 4, "disagree": 0}, "on_each_pair's_order": {"agree": 6, "disagree": 0}, "mean_difference": -1.15, "mean_absolute_difference_as_percent_of_the_mean_size": 5.3, "mean_absolute_difference_in_changes_between_members_as_percent_of_their_mean_size": 7.6}, "r²SCAN-D4 against ωB97M-V": {"on_each_member's_sign": {"agree": 4, "disagree": 0}, "on_each_pair's_order": {"agree": 6, "disagree": 0}, "mean_difference": 2.65, "mean_absolute_difference_as_percent_of_the_mean_size": 9.7, "mean_absolute_difference_in_changes_between_members_as_percent_of_their_mean_size": 11.7}, "ωB97M(2) against ωB97M-V": {"on_each_member's_sign": {"agree": 4, "disagree": 0}, "on_each_pair's_order": {"agree": 6, "disagree": 0}, "mean_difference": 5.68, "mean_absolute_difference_as_percent_of_the_mean_size": 8.2, "mean_absolute_difference_in_changes_between_members_as_percent_of_their_mean_size": 3.9}, "CCSD(T) against ωB97M-V": {"on_each_member's_sign": {"agree": 3, "disagree": 0}, "on_each_pair's_order": {"agree": 3, "disagree": 0}, "mean_difference": 1.0, "mean_absolute_difference_as_percent_of_the_mean_size": 8.8, "mean_absolute_difference_in_changes_between_members_as_percent_of_their_mean_size": 8.8}}}]}